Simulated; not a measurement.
{"material": "amorphous Si₇₂Y₂₈ oxide", "family": "silicate glasses and oxynitrides", "design": {"base": "Si", "second": "Y", "second_percent": 28, "third": null, "third_percent": 0, "fourth": null, "fourth_percent": 0, "nitrogen": 0}, "nominal_atomic_percent": {"O": 65.03, "Si": 25.17, "Y": 9.79}, "method": "One cell of this glass, which learned potentials quenched from the melt and DFT then relaxed. One cell's values scatter about the glass's. Springs kept the hot anions from pairing. So fast a quench leaves more disorder than a real glass has, and the composition may really crystallise or unmix. VASP then calculated the cells in r²SCAN+rVV10 at one k-point, without spin. A cell counts as relaxed if no force is over 0.15 eV/Å. A learned potential proposes how the ions follow a strain or a field, and directions in which it slides are pinned. That can leave one cell's modulus a fifth too high. The moduli are Voigt's averages, an upper bound. Neighbours are counted within 1.32 times the cation's usual distance to its three nearest anions, and their means are over the cations. The mean bond length averages each kind of bond's median. The formation energy is from the elements' crystals and molecules, whose runs had their own cutoff and k-meshes, with no correction. The electrons' responses are plain r²SCAN's. The spectrum is of independent electrons on a finer mesh, with the empty bands raised by HSE06's shift. Tauc's line is fitted where α is 30,000 to 200,000 per cm, and no gap is given where it ends well below the cells' lowest transitions. The index is at 633 nm, from ε∞ in a finite field, with that spectrum's dispersion.", "check_against_measurements": {"summary": "Against measurements on dense films and bulk glasses of oxides and oxynitrides, this method's mean error, and its root-mean-square error in a change, were: density 1% low and 5% (45 cases); Young's modulus 18% low and 21% (29 cases); index 1% high and 3% (34 cases); dielectric constant κ 3% low and 37% (76 cases); Tauc gap 13% low and 23% (31 cases, and 1 with no value). Over amorphous materials of all sorts, they were 1% high and 2% for 50 bond lengths, and 1% high and 13% for 53 coordination numbers. No formation energy or thermal conductivity was compared.", "properties": {"density": {"bar": "met", "least_change_taken_as_resolved": "12%"}, "Young's modulus": {"bar": "missed, with an error in a change of 21% (23% among films), against a bar of 11% and 64% for predicting no change", "least_change_taken_as_resolved": "26%"}, "refractive index": {"bar": "missed, with an error in a change of 4.1% among films, against a bar of 3.5% and 19% for predicting no change", "least_change_taken_as_resolved": "7%"}, "dielectric constant κ": {"bar": "missed, with an error in a change of 37% (45% among films), against a bar of 15% and 90% for predicting no change", "least_change_taken_as_resolved": "57%"}, "Tauc gap": {"bar": "missed, with an error in a change of 23%, against a bar of 9% and 39% for predicting no change", "least_change_taken_as_resolved": "26%"}, "mean bond length": {"bar": "missed, with an error in a change of 2.7% among films, against a bar of 2% and 22% for predicting no change", "least_change_taken_as_resolved": "4%"}, "mean coordination number": {"bar": "missed, with an error in a change of 13% (15% among films), against a bar of 10% and 69% for predicting no change", "least_change_taken_as_resolved": "17%"}}}, "atoms_in_the_cell": {"O": 65, "Si": 25, "Y": 10}, "density_g_per_cm3": 3.225, "youngs_modulus_gpa": 79.966, "mean_coordination": 4.714, "mean_bond_length_angstrom": 1.901, "formation_energy_ev_per_atom": -3.219, "bulk_modulus_gpa": 47.327, "shear_modulus_gpa": 32.816, "failures": [], "structure_from_the_learned_potential": {"cubic_cell_side_angstrom": 11.141, "positions_angstrom": {"O": [[1.592, 8.078, 10.189], [2.537, 1.739, 9.63], [0.698, 5.148, 11.008], [0.489, 0.098, 9.461], [3.259, 9.658, 3.157], [2.155, 3.3, 6.02], [10.053, 6.095, 5.144], [4.783, 2.428, 8.746], [10.093, 3.395, 5.603], [6.46, 0.305, 4.441], [5.118, 5.708, 9.618], [5.138, 1.916, 1.888], [10.274, 3.484, 1.461], [4.457, 9.849, 5.954], [2.542, 0.242, 4.903], [2.264, 7.385, 2.579], [6.752, 1.255, 11.048], [1.16, 4.387, 3.854], [9.37, 2.161, 3.443], [6.702, 4.061, 8.238], [2.922, 6.949, 8.456], [5.603, 9.071, 8.099], [2.694, 0.883, 2.226], [0.065, 9.196, 5.36], [0.253, 4.861, 7.092], [0.7, 10.691, 3.244], [7.541, 6.264, 9.737], [7.657, 2.875, 1.664], [4.412, 11.012, 9.54], [5.956, 5.634, 5.012], [2.032, 4.327, 8.638], [5.047, 5.36, 2.446], [5.821, 2.386, 6.239], [7.73, 10.545, 1.597], [4.337, 8.492, 10.241], [2.974, 3.214, 1.001], [8.751, 5.319, 7.115], [4.94, 8.131, 1.798], [8.26, 1.628, 5.844], [2.038, 9.771, 6.972], [6.589, 9.812, 10.431], [4.366, 4.44, 7.16], [6.261, 6.602, 7.436], [7.996, 7.398, 3.43], [10.638, 0.744, 5.268], [6.885, 8.824, 5.698], [0.146, 2.559, 10.445], [5.695, 3.816, 0.133], [10.473, 6.71, 2.457], [9.025, 10.855, 10.631], [10.96, 9.227, 0.796], [9.387, 10.166, 3.67], [3.424, 5.224, 4.685], [0.637, 2.243, 7.872], [1.786, 7.31, 5.987], [0.068, 8.206, 7.839], [10.076, 7.103, 10.199], [3.223, 6.318, 11.129], [3.402, 2.836, 3.676], [4.364, 7.423, 4.177], [8.276, 6.359, 0.985], [6.551, 0.032, 7.02], [8.677, 4.827, 3.092], [3.416, 0.783, 7.277], [9.432, 4.555, 10.402]], "Si": [[2.499, 3.848, 4.522], [10.777, 3.933, 11.125], [3.8, 1.143, 8.79], [8.967, 3.379, 2.42], [6.734, 1.114, 5.794], [8.888, 6.376, 2.558], [10.742, 10.469, 4.488], [5.449, 3.334, 7.498], [8.887, 6.077, 10.59], [3.125, 10.725, 6.253], [0.899, 1.612, 9.359], [5.249, 9.637, 9.565], [9.976, 4.888, 6.223], [2.348, 10.956, 3.354], [6.273, 2.518, 0.872], [9.593, 1.984, 5.059], [6.446, 5.61, 8.692], [4.81, 5.809, 3.929], [7.487, 10.953, 0.029], [3.118, 7.467, 9.974], [3.567, 2.289, 2.139], [1.002, 8.591, 6.585], [1.346, 3.609, 7.371], [5.942, 9.722, 6.652], [3.71, 8.139, 2.828]], "Y": [[0.733, 6.244, 8.838], [9.997, 10.871, 1.585], [0.848, 6.435, 4.165], [10.681, 9.404, 9.786], [7.175, 9.626, 3.515], [3.584, 4.08, 10.3], [5.582, 6.31, 0.621], [7.694, 6.673, 5.698], [4.133, 6.449, 6.664], [0.838, 7.207, 0.918]]}}, "structure_relaxed_by_dft": {"cubic_cell_side_angstrom": 11.065, "positions_angstrom": {"O": [[1.579, 8.056, 10.126], [2.537, 1.769, 9.592], [0.71, 5.098, 10.935], [0.555, 0.065, 9.388], [3.219, 9.596, 3.188], [2.237, 3.2, 5.993], [9.971, 6.009, 5.074], [4.777, 2.435, 8.677], [9.941, 3.342, 5.67], [6.307, 0.286, 4.375], [5.069, 5.725, 9.545], [5.105, 1.85, 1.769], [10.238, 3.444, 1.496], [4.326, 9.758, 5.869], [2.476, 0.316, 4.861], [2.315, 7.306, 2.591], [6.729, 1.272, 10.86], [1.187, 4.257, 3.844], [9.313, 2.126, 3.46], [6.682, 4.068, 8.15], [2.889, 6.932, 8.399], [5.43, 8.988, 8.005], [2.649, 0.873, 2.176], [11.057, 9.06, 5.285], [0.355, 4.838, 6.951], [0.654, 10.611, 3.22], [7.474, 6.247, 9.702], [7.633, 2.79, 1.637], [4.385, 10.957, 9.524], [6.021, 5.526, 4.963], [2.03, 4.301, 8.593], [5.032, 5.358, 2.411], [5.738, 2.413, 6.146], [7.641, 10.482, 1.527], [4.33, 8.441, 10.238], [2.939, 3.235, 1.017], [8.817, 5.41, 7.201], [5.025, 8.161, 1.899], [8.148, 1.539, 5.811], [1.922, 9.753, 6.909], [6.604, 9.739, 10.252], [4.333, 4.483, 7.134], [6.242, 6.605, 7.372], [7.949, 7.365, 3.421], [10.54, 0.689, 5.29], [6.783, 8.773, 5.628], [0.121, 2.503, 10.393], [5.696, 3.836, 0.119], [10.426, 6.622, 2.441], [9.01, 10.811, 10.528], [10.875, 9.15, 0.81], [9.248, 10.105, 3.626], [3.441, 5.164, 4.656], [0.634, 2.233, 7.82], [1.801, 7.274, 5.924], [0.026, 8.111, 7.772], [10.025, 7.046, 10.147], [3.19, 6.301, 0.023], [3.489, 2.776, 3.646], [4.391, 7.355, 4.218], [8.209, 6.331, 0.997], [6.386, 0.041, 6.966], [8.583, 4.776, 3.076], [3.383, 0.778, 7.249], [9.353, 4.503, 10.37]], "Si": [[2.556, 3.761, 4.496], [10.713, 3.886, 0.011], [3.79, 1.157, 8.75], [8.911, 3.329, 2.425], [6.605, 1.101, 5.72], [8.834, 6.324, 2.564], [10.604, 10.364, 4.451], [5.408, 3.352, 7.423], [8.828, 6.035, 10.536], [3.032, 10.685, 6.202], [0.906, 1.593, 9.303], [5.203, 9.573, 9.49], [9.931, 4.86, 6.219], [2.295, 10.895, 3.328], [6.259, 2.499, 0.804], [9.498, 1.931, 5.076], [6.402, 5.609, 8.625], [4.844, 5.736, 3.923], [7.459, 10.897, 11.02], [3.099, 7.435, 9.92], [3.557, 2.256, 2.094], [0.953, 8.52, 6.517], [1.396, 3.568, 7.307], [5.808, 9.651, 6.566], [3.734, 8.093, 2.877]], "Y": [[0.705, 6.184, 8.775], [9.916, 10.804, 1.57], [0.877, 6.313, 4.141], [10.622, 9.329, 9.717], [6.994, 9.529, 3.399], [3.559, 4.093, 10.248], [5.598, 6.314, 0.611], [7.69, 6.673, 5.676], [4.099, 6.499, 6.617], [0.876, 7.153, 0.931]]}}, "run_times": ["melt and quench on the learned potential PET-MAD-S 1.6 (with VASP's single points, to correct its pressure), 6 runs (100 to 103 atoms): 5,472 to 7,511 s each on 4 vCPUs (AMD EPYC).", "r²SCAN+rVV10 relaxation in VASP, 6 runs (100 to 103 atoms): 421 to 1,598 s each on 16 vCPUs (AMD EPYC, Intel Xeon).", "r²SCAN response to a field in VASP, 4 runs (100 to 103 atoms): 1,914 to 4,726 s each on 16 vCPUs (AMD EPYC).", "r²SCAN+rVV10 force constants in VASP, 4 runs (100 to 103 atoms): 404 to 761 s each on 16 vCPUs (AMD EPYC, Intel Xeon).", "r²SCAN+rVV10 elastic constants in VASP, 6 runs (100 to 103 atoms): 676 to 3,131 s each on 16 vCPUs (AMD EPYC, Intel Xeon).", "HSE06 levels in VASP, 4 runs (100 to 103 atoms): 139 to 259 s each on 16 vCPUs (AMD EPYC).", "r²SCAN optical spectrum in VASP, 4 runs (100 to 103 atoms): 473 to 1,034 s each on 16 vCPUs (AMD EPYC, Intel Xeon).", "r²SCAN response to a field in VASP (again, by damped steps, as the Born charges had missed their sum rule) (103 atoms): 2,544 s on 16 vCPUs (AMD EPYC)."]}